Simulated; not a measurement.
{"formula": "Ba6Y2W3O18", "space_group": "R-3m", "property": "electric field gradients and quadrupole couplings", "method": {"name": "r²SCAN", "program": "dft", "known_error": "In our tests on 74 crystals, 83 quadrupole couplings of various elements lay typically 10% from the measured ones, and within 25% four times in five, though small ones can be far off."}, "notes": ["The gradients are for atoms at rest. Vzz is the tensor's principal value of largest size. A coupling is the size of eQVzz/h, for the isotope's tabulated quadrupole moment Q (Stone, IAEA, INDC(NDS)-0833, 2021). A site's number counts its element's sites in the structure's order.", "Spin–orbit coupling is left out, which can move the gradients at and beside W. In our tests it moved some heavy elements' by next to nothing, and Bi's in Bi₂Se₃ by over half.", "We haven't compared a gradient at W1 and W2 with measurement, so the known error doesn't cover it.", "The remaining notes are on the crystal's structure and ground state.", "In a wide-gap oxide of Ti, V, Nb, Ta, Mo or W, the gap in r²SCAN is typically 0 to 15% below the measured edge of absorption, by our tests."], "values": {"sites": {"Ba1": {"Vzz_1e21_V_per_m2": -0.066, "asymmetry": 0.0, "isotope": "137Ba", "quadrupole_coupling_size_MHz": 0.378, "highest_NQR_line_MHz": 0.189}, "Ba2": {"Vzz_1e21_V_per_m2": 0.45, "asymmetry": 0.0, "isotope": "137Ba", "quadrupole_coupling_size_MHz": 2.56, "highest_NQR_line_MHz": 1.28}, "Ba3": {"Vzz_1e21_V_per_m2": -3.97, "asymmetry": 0.0, "isotope": "137Ba", "quadrupole_coupling_size_MHz": 22.7, "highest_NQR_line_MHz": 11.3}, "Y": {"Vzz_1e21_V_per_m2": 0.98, "asymmetry": 0.0}, "W1": {"Vzz_1e21_V_per_m2": 2.34, "asymmetry": 0.0}, "W2": {"Vzz_1e21_V_per_m2": 11.4, "asymmetry": 0.0}, "O1": {"Vzz_1e21_V_per_m2": 1.48, "asymmetry": 0.21, "Vzz_axis": "along its bonds to W and Y", "isotope": "17O", "quadrupole_coupling_size_MHz": 0.915, "highest_NQR_line_MHz": 0.272}, "O2": {"Vzz_1e21_V_per_m2": 0.42, "asymmetry": 0.26, "Vzz_axis": "towards a neighbouring W", "isotope": "17O", "quadrupole_coupling_size_MHz": 0.26, "highest_NQR_line_MHz": 0.077}, "O3": {"Vzz_1e21_V_per_m2": -1.85, "asymmetry": 0.01, "Vzz_axis": "at 50° to its shortest bond (to W)", "isotope": "17O", "quadrupole_coupling_size_MHz": 1.15, "highest_NQR_line_MHz": 0.344}}}, "structure": {"cell": {"a": 5.894, "c": 42.906}, "sites": [["Ba", "6c", 0, 0, 0.0884], ["Ba", "6c", 0, 0, 0.1872], ["Ba", "6c", 0, 0, 0.3639], ["Y", "6c", 0, 0, 0.2752], ["W", "3a", 0, 0, 0], ["W", "6c", 0, 0, 0.4491], ["O", "18h", 0.1531, 0.8469, 0.4186], ["O", "18h", 0.1546, 0.8454, 0.9743], ["O", "18h", 0.1579, 0.8421, 0.5302]], "relaxed_in": "r²SCAN", "starting_structure": "a guess, made by putting other elements into another crystal's structure, and relaxing or resizing it with learned potentials"}, "ground_state": {"method": "r²SCAN", "program": "dft", "energy_above_hull_meV_per_atom": 0, "magnetic_order": "none"}, "notes_on_the_results": {"notes": ["By Löwdin's projections, O1's p orbital along the axis of Vzz holds 1.63 electrons, and the two across it 1.68 each on average; O2's p orbital along the axis of Vzz holds 1.64 electrons, and the two across it 1.66 each on average; O3's p orbital along the axis of Vzz holds 1.65 electrons, and the two across it 1.61 each on average. These counts move charge from anions to cations, so they compare only between sites with like neighbours, and to about 0.03 electron. In our tests an imbalance of under 0.2 electron followed the gradient poorly."]}, "run_times": {"this_property": ["r²SCAN single point with electric field gradients (29 atoms, 100 k-points): 12 s on 16 vCPUs (AMD EPYC).", "r²SCAN single point (29 atoms, 100 k-points): 14 s on 16 vCPUs (AMD EPYC).", "Together these used 6.9 vCPU-minutes."]}}